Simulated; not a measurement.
{"formula": "La3Zn2In3", "space_group": "Immm", "property": "Bader charges", "method": {"name": "r²SCAN, with Bader's analysis of the density", "program": "our DFT code", "known_error": "In our tests on over 100 crystals, our DFT code's and VASP's mean charges of an element differed by 0.01 e in the median, and by about 0.3 e at most, in perchlorates, where our DFT code's match a calculation with all the electrons."}, "notes": ["Sites are numbered by element in the order of the structure's list, and are given only where an element's atoms differ by 0.05 e or more.", "A Bader charge is not an oxidation state: in a salt it's usually smaller, and in an alloy it also counts how the atoms share the space.", "Our own script averages the atoms' charges, and gives any maximum of the density on a bond between two like atoms of a non-metal or metalloid to those atoms.", "Electrons between the atoms, as in an electride, count as an atom's unless the density has a maximum there."], "values": {"mean_charges_e": {"La": 1.19, "Zn": -0.58, "In": -0.8}, "charges_of_unlike_sites_e": {"In1": -1.06, "In2": -0.67}, "mean_basin_volumes_Å3": {"La": 24.9, "Zn": 20.6, "In": 31.4}}, "structure": {"cell": {"a": 4.717, "b": 5.113, "c": 17.443}, "sites": [["La", "2a", 0, 0, 0], ["La", "4j", 0.5, 0, 0.3504], ["Zn", "4i", 0, 0, 0.2401], ["In", "2c", 0.5, 0.5, 0], ["In", "4j", 0.5, 0, 0.1462]], "relaxed_in": "r²SCAN", "starting_structure": "a calculated one from the Alexandria database"}, "ground_state": {"method": "r²SCAN", "program": "our DFT code", "energy_above_hull_meV_per_atom": 80, "magnetic_order": "none"}, "run_times": {"this_property": ["Our DFT code, r²SCAN single point with Bader charges (8 atoms, 392 k-points): 49 s on 4 vCPUs (Intel Xeon)."]}}